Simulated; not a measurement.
{"formula": "ZnBe2S3", "space_group": "Fdd2", "property": "lattice thermal conductivity", "of": {"temperature_K": 600}, "method": {"name": "the phonons' Boltzmann equation with three-phonon, four-phonon and isotope scattering, and wave-like tunnelling between branches, on forces from r²SCAN", "program": "The DFT code, phono3py 4.13 and FourPhonon 1.3, with our own scripts for the force constants", "known_error": "In our test of r²SCAN near 300 K on 44 crystals that are bonded in three dimensions, it lay typically 13% above single crystals' measured values and 50% above polycrystals', and one in ten was off by a factor of 2."}, "notes": ["Zn and Be are ordered here on sites with like surroundings, over which a real sample may mix them at random. The conductivity is the ordered model's. Scattering by disorder is left out, so the disordered alloy's may be several times lower, above all where it mixes unlike masses.", "The conductivity is a mean over directions, for the perfect lattice as it is at 0 K, whether or not that survives to this temperature.", "The force constants were fitted to the forces in 70 randomly displaced supercells, with Born charges found by perturbation theory with r²SCAN.", "The strongest bonds set the cubic forces' share, which says little of a loosely held atom.", "The carriers' medians are weighted by the heat that each mode carries, and that of the free path needn't be the product of the other two. These medians follow whichever modes still carry the heat, so more scattering can raise them.", "Branches are counted from the lowest at each wavevector.", "The phonons' mesh has 300 wavevectors, and a listed mode's share of the heat is that of all its equivalent wavevectors together. The modes nearest Γ also stand for the longer waves that the mesh misses, so their shares, and those of the lowest frequencies, depend on the mesh.", "Tunnelling between branches is in the conductivity, and is left out of the shares of the heat and of the medians.", "The grains' walls are taken to scatter every phonon.", "An element's sites are numbered in the order in which the structure lists them.", "Wavevectors q are in the reciprocal axes of the conventional cell.", "The remaining notes are on the crystal's structure and ground state.", "The gap in r²SCAN is typically 20 to 30% too narrow, by our tests."], "caution": "Some of these results are doubtful; see the notes after them.", "structure": {"cell": {"a": 7.148, "b": 21.424, "c": 10.031}, "sites": [["Zn", "16b", 0.0017, 0.1696, 0], ["Be", "8a", 0, 0, 0.0005], ["Be", "8a", 0, 0, 0.4999], ["Be", "16b", 0.0009, 0.1656, 0.4991], ["S", "16b", 0.0018, 0.2576, 0.1332], ["S", "16b", 0.0161, 0.4212, 0.6233], ["S", "16b", 0.0162, 0.0825, 0.6174]], "relaxed_in": "r²SCAN", "starting_structure": "a calculated one from the Alexandria database"}, "values": {"conductivity_W_per_m_K": 8.5, "conductivity_by_axis_W_per_m_K": null, "isotopically_pure_conductivity_W_per_m_K": 8.6, "conductivity_in_100_nm_grains_W_per_m_K": 3.9, "frequency_below_which_heat_is_carried_in_100_nm_grains_cm-1": {"50%": 75, "90%": 224}, "percent_of_heat_by_the_lowest_three_branches_in_100_nm_grains": 68, "lattice_thermal_diffusivity_mm2_per_s": 3.5, "isochoric_heat_capacity_MJ_per_m3_K": 2.43, "heat_carriers": {"median_free_path_nm": 120, "median_speed_km_per_s": 3.7, "median_lifetime_ps": 26, "percent_of_heat_capacity_that_carries_half_the_heat": 0.32}, "frequency_below_which_heat_is_carried_cm-1": {"50%": 56, "90%": 109}, "percent_of_heat_by_frequency_cm-1": {"0 to 25": 5, "25 to 50": 42, "50 to 75": 27, "75 to 100": 15, "100 to 125": 2, "125 to 150": 1, "150 to 175": 1, "175 to 200": 2, "200 to 225": 1, "over 225": 4}, "percent_of_heat_by_branch": {"1": 38, "2": 25, "3": 22, "4": 4, "5": 2, "6": 1, "7 to 72": 10}, "modes_that_carry_the_most_heat": [{"branch": 1, "at": "q = (0, 1/3, 0)", "equivalent_wavevectors": 2, "frequency_cm-1": 18, "speed_km_per_s": 3.5, "lifetime_ps": 400, "percent_of_heat": 4.9}, {"branch": 3, "at": "q = (0, 0, 1/5)", "equivalent_wavevectors": 2, "frequency_cm-1": 44, "speed_km_per_s": 6.4, "lifetime_ps": 75, "percent_of_heat": 4.5}, {"branch": 3, "at": "q = (0, 1/3, 0)", "equivalent_wavevectors": 2, "frequency_cm-1": 39, "speed_km_per_s": 7.3, "lifetime_ps": 75, "percent_of_heat": 4.0}, {"branch": 1, "at": "q = (1/5, 1/3, 1/5)", "equivalent_wavevectors": 8, "frequency_cm-1": 45, "speed_km_per_s": 3.7, "lifetime_ps": 52, "percent_of_heat": 3.8}, {"branch": 1, "at": "q = (1/5, 0, 0)", "equivalent_wavevectors": 2, "frequency_cm-1": 32, "speed_km_per_s": 3.4, "lifetime_ps": 140, "percent_of_heat": 3.5}, {"branch": 2, "at": "q = (0, 0, 1/5)", "equivalent_wavevectors": 2, "frequency_cm-1": 31, "speed_km_per_s": 4.5, "lifetime_ps": 110, "percent_of_heat": 3.3}, {"branch": 2, "at": "q = (0, 1/3, 1/5)", "equivalent_wavevectors": 4, "frequency_cm-1": 35, "speed_km_per_s": 4.1, "lifetime_ps": 77, "percent_of_heat": 3.1}, {"branch": 1, "at": "q = (1/5, 1/3, 0)", "equivalent_wavevectors": 4, "frequency_cm-1": 44, "speed_km_per_s": 4.4, "lifetime_ps": 44, "percent_of_heat": 2.8}], "heat_capacity_weighted_anharmonic_linewidth_percent_of_frequency": 1.5, "cubic_forces_at_classical_thermal_displacements_percent_of_harmonic": 23, "four_phonon_percent_of_heat_carrying_phonons_scattering": 10, "tunnelling_percent_of_conductivity": 5}, "ground_state": {"method": "r²SCAN", "program": "dft", "energy_above_hull_meV_per_atom": 19, "magnetic_order": "none"}, "notes_on_the_results": {"notes": ["The values by direction aren't settled, since the mesh of phonons is too coarse for them.", "The conductivity would be 11% higher without four-phonon scattering, and 3% higher in the relaxation-time approximation.", "Our own correction for the longest sound waves, which phono3py's mesh samples poorly, gives 17% of the conductivity.", "Tunnelling isn't calculated again for the mean values without four-phonon scattering, with one isotope of each element and in grains, but is held at 0.43 W/(m K).", "By the fitted force constants, the lowest optical mode at Γ is 88 cm⁻¹, moving the atoms mostly along a, with 65% of its kinetic energy on Zn and 31% on S (18% on S2 and 14% on S3); and the lowest mode of the waves that double the cell, at the zone-boundary point q = (0, 1, 0), is 53 cm⁻¹, moving the atoms mostly along a, with 49% of its kinetic energy on S (18% on S2 and 16% on S3) and 42% on Zn.", "A separate calculation of its harmonic spectrum, by frozen waves, found no imaginary mode at its own wavevectors."]}, "run_times": {"this_property": ["Drawing of randomly displaced supercells: 2 s on 4 vCPUs (AMD EPYC).", "r²SCAN single point, 74 runs: from 10 s (72 atoms, 2×2×2 k-mesh) to 36 s (120 atoms, 6 k-points) on 16 vCPUs, summing to 23 min.", "r²SCAN DFPT permittivity and Born charges with their ground state (24 atoms, 32 k-points, further k-points of its own for the field's response): 39 s on 16 vCPUs (AMD EPYC).", "phono3py and FourPhonon, phonon Boltzmann transport with three-phonon scattering and randomly sampled four-phonon processes, after a fit of force constants to given forces (24 atoms, 300 three-phonon q-points): 5.3 min on 16 vCPUs (Intel Xeon).", "Together these used 7.6 vCPU-hours."]}}